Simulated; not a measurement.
{"formula": "Cr2Rh3Zn", "space_group": "Pmmm", "property": "magnetic moments under pressure", "method": {"name": "r²SCAN, from cells of slightly less and more volume with the shape and atoms relaxed, at 0 K", "program": "dft", "known_error": "In our tests of r²SCAN on three strongly magnetic metals, the net moment's fall with pressure was within 12% of the measured one in two of them, but three times too small in YFe₂, and in 29 crystals whose d ln m/d ln V was 1 or more, another meta-GGA found no magnetic order in half, and typically differed by a factor of two in the rest."}, "notes": ["r²SCAN can give V, Cr or Mn moments that are too large, or that the real metal lacks, and may then make it far too soft. In one test, on ten metals in which a third or more of the atoms were of those elements and had at least 1 μB, three bulk moduli were 24 to 43% below the measured ones, and the rest within 18%.", "The remaining notes are on the crystal's structure and ground state.", "r²SCAN puts the magnetic metals Cr, Fe and Co too low in energy beside many of their compounds, so one that has been made can seem unstable, most of all where that element is among its competing phases.", "r²SCAN can give a metal moments that are too large, or that the real one lacks, and can choose the wrong order.", "r²SCAN's large moments on Cr made several metals' volumes over 5% too large in our tests."], "structure": {"cell": {"a": 2.786, "b": 3.487, "c": 8.348}, "sites": [["Cr", "2q", 0, 0, 0.1675], ["Rh", "1f", 0.5, 0.5, 0], ["Rh", "2t", 0.5, 0.5, 0.3317], ["Zn", "1c", 0, 0, 0.5]], "relaxed_in": "r²SCAN", "starting_structure": "a calculated one from the Alexandria database"}, "values": {"log_moment_slope_with_log_volume": 1.21, "hydrostatic_bulk_modulus_GPa": 189}, "ground_state": {"method": "r²SCAN", "program": "dft", "energy_above_hull_meV_per_atom": 37, "magnetic_order": "antiferromagnetic"}, "notes_on_the_results": {"notes": ["With 2% less and more volume (steps of 0.02 in ln V), and the shape and atoms relaxed, in the same magnetic order, the pressure changes by +3.96 and −3.59 GPa, which is a bulk modulus of 189 GPa. Each 1% of volume changes a by 0.38%, b by 0.23% and c by 0.39%.", "The integral of the spin density's size, which is 1.10 μB per atom, changes by −2.47% when squeezed and by +2.36% when stretched, so d ln m/d ln V is 1.21.", "The remaining notes are on the crystal's structure and ground state.", "The crystal's relaxation began in space group P4/mmm with 6 atoms in the primitive cell, and didn't keep that symmetry."]}, "run_times": {"this_property": ["r²SCAN relaxation in a fixed cell, 8 runs (12 atoms, 560 k-points, spin-polarised): from 29 s (1 step) to 52 s (3 steps) on 16 vCPUs (Intel Xeon), summing to 5.3 min."]}}